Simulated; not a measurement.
{"film": "amorphous In–Ga–Zn oxide (In:Ga:Zn = 3:1:1)", "defect": "an oxygen vacancy", "method": "Plane-wave PAW DFT in VASP 6.6.1, with the potentials In_d, Ga_d_GW, Zn, O and H, at 450 eV, in a periodic amorphous cell of about 72 metal atoms, made self-consistent at the one k-point (¼, ¼, ¼). Each run begins with a rough one in PBEsol, which in a charged cell gives a BRMIX warning, as it starts from neutral atoms. Every run is a single point at a structure that r²SCAN relaxed in our DFT code, in a cell that a learned potential had quenched. A defect's structure is a minimum from a search about one site. It needn't be the lowest there, nor its charge the stable one. The cell has one defect for about 100 O, and a uniform background cancels any charge. Its O are matched to the perfect film's by the least movement, which also names any vacant site, and a distance from the defect is from the nearest of that site and its H. r²SCAN and LAK are meta-GGAs, and HSE06 is a screened hybrid. A shift is a core electron's binding energy, as XPS sees it, less its element's mean in the perfect cell. An initial-state shift has no hole, and is that of the depth of r²SCAN's 1s level, for the metals too. A shift with the hole comes from the cost in total energy of taking an electron from one atom's O 1s, In 3d, Ga 2p or Zn 2p shell and out of the cell, while the valence electrons relax, without spin, and the atoms and the other core electrons are held. That cost less the 1s level's depth is set against its mean over eight O, or two atoms of that metal, drawn at random from the perfect cell, and the difference is added to the initial-state shift. A defect's cell is aligned with the perfect one on the levels of the half of the atoms that lie furthest from the defect. The atoms described are any hydroxyl's O, the nearest metal to any H on metal and, where electrons are trapped, the nearby metal or pair of metals whose spheres gain most s electrons in r²SCAN. Beside an H, those must also match the metals that hold the electrons in our DFT code. If that leaves no O or no metal, the most changed one is added, which is that within 4 Å whose 1s level the defect moves most, up or down. In, Ga and Zn count as bonded to O within 2.65, 2.35 and 2.5 Å, and to H within 2.45, 2.2 and 2.25, and H to O within 1.3.", "film's_making": "The film is modelled by 8 cubic, periodic and stoichiometric cells of 168 atoms, with no surface and no hydrogen of their own. A learned potential cooled each from a melt, at 10 K/ps from 1,900 to 700 K, at no pressure. r²SCAN relaxed the cells to zero pressure, though a cube keeps a shear stress of about 1 GPa, and aged them: it put a vacancy (neutral, and +2) or a proton at each O, or a hydride beside each metal atom, relaxed, undid that and relaxed again, and kept any form that was over 0.04 eV lower with no O–O or metal–metal bond. A wider search can still find lower ones. A sputtered or ALD film isn't made so, and its structure may differ.", "known_errors": "An initial-state shift can have the wrong sign beside a defect: in our first 450 or so defects, r²SCAN's hole added 0.4 to 1.0 eV at a hydroxyl, and took 0.3 to 1.0 eV from a metal with trapped electrons, 0.2 ± 0.1 from a hydride's metal and 0.1 ± 0.2 from an O beside a vacancy. Beside a charged defect that was alone, with no free carriers, the shifts would be roughly 0.2 eV higher for each positive charge and lower for each negative one, which can be 100% of them, and that isn't added. The few drawn atoms leave the zero of the shifts with a hole unsure by about 0.04 eV, or 8% of a shift of 0.5 eV. In five defects' cells, a cutoff of 600 eV or four k-points moved r²SCAN's shifts by at most 0.01 eV, or 2% of their mean size. Between gases, such shifts were within about 5% of those of PySCF with all electrons, though each metal had only two or three gases. No larger cell was tried, and no second code has repeated a film.", "lab_check": "Against hydroxyls' measured O 1s shifts in eight crystalline hydroxides and oxyhydroxides, r²SCAN's were 14% (0.16 eV) off on average, mostly too small, which passes our bar of 25%. LAK's and HSE06's were 12% off. In amorphous InGaZnO₄, ZnGa₂O₄ and ZnAl₂O₄, seven separations of O 1s from a metal's line, less the same in that metal's own oxide, were 92% (0.23 eV) off in r²SCAN, which misses that bar, though the sources themselves scatter by 0.1 to 0.3 eV. The shifts of metal–metal bonds in GaSe and InSe had the right sign and were 33% too small, but are too few for a test. No shift at a vacancy or a hydride was checked.", "series": "XPS shifts: oxygen vacancies in amorphous In–Ga–Zn oxide (In:Ga:Zn = 3:1:1)", "cell": {"name": "cell 8, site 108", "atoms_with_no_defect": "In42 Ga14 Zn14 O98", "side_Å": 12.97, "film's_density_g/cm³": 6.27}, "charge": "0", "metals_about_the_vacant_site_in_the_perfect_film": "In2Zn2", "atoms_within_4_Å_of_the_defect_or_described_below,_by_their_numbers_in_this_cell,_xyz_in_Å": "the vacant site: 0.00 0.00 0.00; Zn 65: 0.72 1.33 0.29; In 22: 1.58 -0.91 -0.64; In 38: -1.26 -1.49 1.18; Zn 66: -1.59 0.88 -1.38; O 134: -2.32 -0.17 0.03; O 129: 0.07 2.23 -1.35; O 72: 0.58 -2.40 0.95; O 154: -0.56 -0.12 -2.75; O 108: -0.07 2.09 2.01; O 117: 2.53 0.55 -1.99; O 104: 2.43 2.18 0.85; O 114: 1.83 -0.13 2.99; Zn 56: 0.16 0.80 3.44; O 81: 3.39 -1.16 0.70; O 149: 1.97 -2.78 -1.40; In 29: 0.57 1.56 -3.34; O 98: -2.63 1.09 2.64; O 85: -1.43 -1.88 3.20; In 20: 3.56 0.66 1.71", "about_this_form": ["In r²SCAN this form's highest filled level lies over the conduction edge or within 0.3 eV of it, so in a larger cell the band may take its electrons."], "atoms": [{"line": "O 1s of atom 134", "is": "the most changed O within 4 Å", "neighbours_(and_how_many_O_each_metal_has)": "Zn at 1.91 Å (4 O), In at 2.04 Å (4 O), In at 2.11 Å (5 O)", "from_the_defect_Å": 2.33, "in_the_perfect_film": "Zn at 1.93 Å (4 O), In at 2.08 Å (5 O), In at 2.09 Å (5 O)", "moved_from_there_Å": 0.44, "initial-state_shift_in_r²SCAN_eV": 0.35, "of_which_the_change_from_the_perfect_film_eV": 0.43, "shift_with_the_hole_eV": {"r²SCAN": 0.16, "LAK": 0.13, "HSE06": 0.16}}, {"line": "In 3d of atom 22", "is": "a metal with a share of the trapped electrons", "neighbours": "O at 2.06, 2.20, 2.27 and 2.40 Å; nearest metal Zn at 2.57 Å", "from_the_defect_Å": 1.93, "in_the_perfect_film": "O at 2.03, 2.09, 2.09, 2.21 and 2.35 Å; nearest metal Zn at 3.01 Å", "moved_from_there_Å": 0.18, "s_electrons_gained_in_r²SCAN": 0.14, "initial-state_shift_in_r²SCAN_eV": 0.2, "of_which_the_change_from_the_perfect_film_eV": 0.05, "shift_with_the_hole_eV": {"r²SCAN": -0.44, "LAK": -0.48, "HSE06": -0.56}}, {"line": "Zn 2p of atom 65", "is": "a metal with a share of the trapped electrons", "neighbours": "O at 1.98, 1.99 and 2.04 Å; nearest metal In at 2.57 Å", "from_the_defect_Å": 1.54, "in_the_perfect_film": "O at 1.91, 1.93, 1.95 and 2.09 Å; nearest metal In at 2.81 Å", "moved_from_there_Å": 0.41, "s_electrons_gained_in_r²SCAN": 0.05, "initial-state_shift_in_r²SCAN_eV": 0.8, "of_which_the_change_from_the_perfect_film_eV": 0.57, "shift_with_the_hole_eV": {"r²SCAN": 0.01, "LAK": -0.07, "HSE06": -0.09}}], "other_atoms_within_4_Å": {"columns": "the atom (and its neighbours), its distance from the defect in Å, its initial-state shift in r²SCAN, and the change in that from the perfect film, in eV", "rows": ["In 38 (4 O, was 5 O) 2.28 0.49 0.33", "Zn 66 (4 O) 2.29 0.27 -0.06", "O 129 (In2Zn2, was In2Zn) 2.61 0.09 0.27", "O 72 (In4) 2.65 0.30 0.19", "O 154 (InGaZn) 2.81 -0.01 -0.01", "O 108 (In2Zn2) 2.90 0.37 0.13", "O 117 (In2Zn2, was InZn2) 3.27 -0.12 0.05", "O 104 (In2Zn, was In2Zn2) 3.37 -0.26 -0.16", "O 114 (In2GaZn) 3.51 0.47 -0.01", "Zn 56 (3 O) 3.54 0.87 0.05", "O 81 (In3Ga) 3.65 0.34 -0.18", "O 149 (In3) 3.69 -0.15 -0.09", "In 29 (6 O, was 5 O) 3.73 0.04 0.07", "O 98 (In3) 3.88 -0.10 -0.08", "O 85 (In3) 3.98 -0.14 0.05", "In 20 (5 O) 4.00 0.25 -0.06"]}, "initial-state_shifts_in_r²SCAN_of_the_cell's_97_O": {"mean_change_from_the_perfect_film_of_the_12_within_4_Å_eV": 0.05, "greatest_eV": {"here": 0.96, "at_the_same_sites_in_the_perfect_film": 0.95}, "number_over_+0.8_eV": {"here": 2, "at_the_same_sites_in_the_perfect_film": 2}}, "mean_seconds_for_one_hole_on_16_vCPUs,_with_the_last_two_starting_from_r²SCAN's_orbitals": {"the start in PBEsol": 297, "r²SCAN": 504, "LAK": 615, "HSE06": 3043}, "run_times": ["r²SCAN ground state, with core levels and field gradients, in VASP, 2 runs (167 to 168 atoms): 690 to 702 s each on 16 vCPUs (AMD EPYC).", "single points with a core hole in r²SCAN, then LAK, then HSE06, in VASP, 3 runs (167 atoms): 4,046 to 4,705 s each on 16 vCPUs (AMD EPYC).", "LAK ground state, with core levels and field gradients, in VASP (167 atoms): 1,013 s on 16 vCPUs (AMD EPYC).", "HSE06 ground state, with core levels and field gradients, in VASP (167 atoms): 4,074 s on 16 vCPUs (Intel Xeon)."]}